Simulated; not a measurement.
{"formula": "LaCuSi", "space_group": "Immm", "property": "relaxed structure and formation energy", "method": {"name": "r²SCAN", "program": "dft", "known_error": "On alloys and other crystals with few anions or none in our tests, it missed measured formation enthalpies by 0.05 eV per atom and volumes by 1.5% on average. Its competing phases and elements may have used any of our builds. Put on one zero, their energies agreed within 0.13 meV per atom in nine of ten, but about one magnetic run in fifty ended in another state."}, "notes": ["A learned potential took the relaxation's first steps, and DFT finished it. No distortion of lower symmetry was looked for, except any that an order of spins or orbitals brings, so the crystal may be unstable against one.", "The hull is built from a list of measured and predicted phases of these elements, in the same method. Most of those were relaxed by a learned potential and then loosely by DFT, which in a few left the potential's cell as it was.", "In our tests the cohesive energies of 22 transition metals missed by 0.4 eV per atom on average, and a compound carries its elements' errors in proportion.", "The states at the Fermi level are averaged over about 0.1 eV.", "The formation energy is relative to double hcp La, fcc Cu and diamond Si."], "caution": "Some of these results are doubtful; see the notes after them.", "structure": {"cell": {"a": 4.168, "b": 7.377, "c": 8.366}, "sites": [["La", "4i", 0, 0, 0.2582], ["Cu", "4g", 0, 0.3252, 0], ["Si", "4h", 0, 0.3363, 0.5]], "relaxed_in": "r²SCAN", "before_relaxation": {"source": "a calculated one from the Alexandria database", "space_group": "Immm", "cell": {"a": 4.195, "b": 7.374, "c": 8.329}, "sites": [["La", "4i", 0, 0, 0.2569], ["Cu", "4g", 0, 0.324, 0], ["Si", "4h", 0, 0.3361, 0.5]]}}, "values": {"formation_energy_eV_per_atom": -0.629, "energy_above_hull_meV_per_atom": 41, "cohesive_energy_eV_per_atom": 4.79, "band_gap_eV": 0.0, "states_at_fermi_level_per_eV_per_atom": 0.32, "unenhanced_sommerfeld_coefficient_mJ_per_K2_per_mol_of_atoms": 0.76, "density_g_per_cm3": 5.95, "volume_Å3_per_atom": 21.43, "magnetic_order": "none", "dimensions_of_bonding": 3, "is_polar": false, "nearest_neighbours_Å": {"Cu–Si": 2.4, "La–Cu": 3.18}, "neighbours": {"La": "6 Cu (4 at 3.18 and 2 at 3.23 Å) and 6 Si (2 at 3.20 and 4 at 3.24 Å)", "Cu": "2 Si at 2.40 Å, 1 Cu at 2.58 Å and 6 La (4 at 3.18 and 2 at 3.23 Å)", "Si": "2 Cu at 2.40 Å, 1 Si at 2.42 Å and 6 La (2 at 3.20 and 4 at 3.24 Å)"}, "lowest_mixture_of_other_formulas": [{"formula": "La3Cu2Si4", "space_group": "C2/m", "share_of_atoms": 0.75, "formation_energy_eV_per_atom": -0.773, "structure_is_from": "Alexandria"}, {"formula": "LaCu2", "space_group": "P6/mmm", "share_of_atoms": 0.25, "formation_energy_eV_per_atom": -0.195, "structure_is_from": "the Materials Project"}], "energy_above_that_mixture_meV_per_atom": 0}, "measured": ["Measured on LaCuSi (P63/mmc): volume 21.41 Å³/atom (diffraction)."], "notes_on_the_results": {"notes": ["The crystal lies 41 meV per atom above another structure of this formula, a measured one (COD 1542213) in space group P6_3/mmc. That structure has a formation energy of −0.669 eV per atom and 21.5 Å³ per atom, and is listed with 6 atoms in its primitive cell. On its own mesh of k-points, that structure's gap is zero in r²SCAN.", "No lower state came from starting with parallel spins."]}, "run_times": {"relaxation_and_ground_state": ["The learned potential PET-MAD, first guess at the structure, which DFT may not use (6 atoms): 11 s on 4 vCPUs (Intel Xeon).", "r²SCAN single point, 5 runs (6 atoms): from 9 s (288 k-points, light settings) to 22 s (720 k-points) on 4 vCPUs (Intel Xeon), summing to 75 s.", "r²SCAN relaxation (6 atoms, 320 k-points, 6 steps): 19 s on 4 vCPUs (Intel Xeon).", "r²SCAN single point with band energies (6 atoms, 360 k-points, bands at 282 k-points): 9 s on 16 vCPUs (Intel Xeon).", "Together these used 9.4 vCPU-minutes."]}}